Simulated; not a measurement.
{"property": "formation energy and charge levels of a defect in a 2D semiconductor or insulator", "host": "monolayer MoSe₂ (2H)", "formula": "MoSe2", "defect": "Cu on a site of Mo beside an adatom of H", "symbol": "Cu_Mo–H_ad", "series": ["Atoms on a site of Mo, beside an adatom of H, in monolayer MoSe₂, with what is put in changing", "Monolayers with Cu on the site of a cation beside H as an adatom, with the host changing"], "method": "Plane-wave PAW DFT in our DFT code, on a free-standing monolayer that repeats only in its plane, with no symmetry and no vibrations. r²SCAN+rVV10 made 124 rough relaxations in a cell of 48 sites at one k-point, from different sites, remade bonds, random moves and net spins, and from the lowest neutral shapes among 120 relaxations in a learned potential. The search had no starts from the learned potential PET-MAD. In 3,051 other cases its starts gave a neutral form over 0.1 eV (4% of a typical gap) below the other first starts' in 1.0%, and such a form of another defect in 2.4%. That test covered only neutral states. r²SCAN+rVV10 relaxed the lowest few at each charge in the main cell of 108 sites at Γ, and HSE06, which has no dispersion here, relaxed the lowest few of those, and each charge's shape at the next. r²SCAN+rVV10 also tried HSE06's lowest. rev-vdW-DF2 relaxed only r²SCAN+rVV10's lowest, or failing that HSE06's. Each of these three functionals has its own lattice, which is held. Forces were brought under 0.025 eV/Å. The charges from −2 to +2 were tried. The screened hybrid is a single point on HSE06's structure. It is r²SCAN with a share of exact exchange that follows the sheet's calculated screening, from 6% at short range to 100% at long range. Spin–orbit coupling is only in the values that name it, which are single points with any moment along the normal. Each listed charge's lowest state in the main cell was tested by our DFT code's search for lower electronic states. A charged cell is corrected to a lone defect by our own form of the dielectric-slab correction (after Komsa and others, Phys. Rev. X 4, 031044), with r²SCAN+rVV10's static polarisabilities and the far atoms' potentials.", "lab_check_and_known_error": "This kind missed its lab check for levels, sites and ionisation energies, and passed it for the type of doping. The levels were measured by tunnelling in Mo and W dichalcogenides on substrates, while these sheets are free, and are themselves uncertain by 0.1 to 0.35 eV. With spin–orbit shifts added, HSE06's one-electron levels missed 21 measured depths by 0.30 eV on average (14% of the gap, against a mark of 10%), mostly by being shallower, and ordered 87% of clearly different pairs rightly. Its charge transition levels missed 12 by 0.29 eV (15%), the screened hybrid's by 0.27 (14%), and both ordered only 55% rightly. HSE06 had the measured type of doping in 24 of 26 cases, and the site, shape or spin in 10 of 14, some of them measured on thicker crystals, and two hosts' ionisation energies missed by 3% on average. Before doubtful measurements were set aside those were 25 of 29, 10 of 15 and, for three hosts, 6%. No formation energy was checked against a measurement. In r²SCAN+rVV10, and mostly in Mo and W dichalcogenides, a cell about twice as large moved formation energies and levels by 0.02 eV on average (under 1% of the mean energy or gap), though a shallow carrier's can move by 0.2. In that functional VASP repeated 49 formation energies to 0.02 eV on average (0.7% of their mean size), and 99 levels to under 0.01 eV (0.3% of the gap). In 59 cases from across this kind, a search with three times the starts found an HSE06 state that was over 0.1 eV lower (4% of a typical gap) at 10 of 195 charges, by up to 0.85 eV, though at none in a Mo or W dichalcogenide.", "definitions": "A defect counts as named while its guests stay near their sites and no other atom leaves its own by most of a bond. Other defects of the same atoms, such as swaps, weren't searched in full. Charge transition levels are thermodynamic, between the lowest shapes and spins found at each charge, and include the weakly screened energy of charging a sheet in vacuum. Of the band gaps, only the screened hybrid's and G₀W₀'s have that energy too, so a level just beyond another method's edge (a negative depth) can be inside a free sheet's gap. The screened hybrid's depths can be a few tenths of an eV too large, as its gap is mostly wider than G₀W₀'s and lacks spin–orbit coupling. A substrate or a dielectric would narrow the gap, and make donors and acceptors shallower. A carrier spreads over the cell if its mean weight on the outer half of the atoms is over 60% of that on all. A charge that is only such a carrier isn't counted, and a method that doesn't hold a charge has no value for its levels. A defect that is positive at mid-gap acts as a donor, and one that is negative as an acceptor, while a neutral one may still be a deep trap. There two charges are given where a level lies within 0.1 eV, and a neutral defect's spread carrier counts as given up. The screening length is 2π times the in-plane polarisability. One-electron levels are Kohn–Sham eigenvalues above that method's valence band, aligned by the far atoms with no charge correction. They're among the ten bands on either side of the last filled one, less those that spread over the cell. Without spin or spin–orbit coupling each holds two electrons. HSE06's solid reservoirs have r²SCAN+rVV10's cells, which are scaled to its own minimum unless they hold layers, chains or molecules. In a limit that is rich in one of the host's elements, the monolayer sets the other's, and no further compound is considered. A method in which the monolayer is unstable against its elements has no such limits. Heights count from the bent sheet, and nearest atoms are in Å from the defect's middle, with z along the normal. Moments are Hirshfeld's. A small v is a vacancy.", "notes": ["Cu_Mo–H_ad(+1) ended with other moments in rev-vdW-DF2 than it started with.", "Cu_Mo–H_ad(-1) is counted, in r²SCAN+rVV10 and the runs that start from it, with a net spin of 1 μB.", "Cu_Mo–H_ad(-1) has another spin within 0.05 eV in HSE06, so its spin is undecided.", "Cu_Mo–H_ad(-1) has opposed moments in HSE06, which favours them, so it may be a broken-symmetry stand-in for the true spin state. Its largest moment is 0.6 μB there, and 0.4 in r²SCAN+rVV10.", "Cu_Mo–H_ad(-2) has opposed moments in HSE06, which favours them, so it may be a broken-symmetry stand-in for the true spin state. Its largest moment is 0.5 μB there, and 0.4 in r²SCAN+rVV10.", "In HSE06 the level to the charge +2 lies well inside the valence band, and isn't listed.", "In the screened hybrid the charge -2 is stable over less than 0.15 eV, which is within the method's error."], "host_values": {"lattice_constants_Å": {"HSE06": [3.281], "r²SCAN+rVV10": [3.304], "rev-vdW-DF2": [3.304]}, "bonds_in_HSE06_Å": {"Mo–Se": [2.51]}, "band_gap_eV": {"HSE06": 1.98, "screened hybrid": 2.44, "r²SCAN+rVV10": 1.57, "rev-vdW-DF2": 1.49, "r²SCAN+rVV10 with spin–orbit coupling": 1.46, "G₀W₀ from r²SCAN, on HSE06's structure": 2.18}, "valence_band_from_the_vacuum_eV": {"HSE06": -5.72, "screened hybrid": -5.99, "r²SCAN+rVV10": -5.58, "rev-vdW-DF2": -5.53, "r²SCAN+rVV10 with spin–orbit coupling": -5.48}, "static_screening_length_in_r²SCAN+rVV10_Å": 49.5, "carriers_trapped_by_the_perfect_sheet": {"about": "In the same cells and methods, the sheet with no defect was searched for a pair of holes or of electrons that traps itself, from joined atoms and broken bonds, and in HSE06 for a single carrier, from a few distortions. A positive depth means that they are lower trapped than in the band, and a negative one that the state is metastable. No barrier to trapping was calculated, and none of this was checked against a measurement.", "states": [{"carriers": "an electron", "structure_in_HSE06": "No bond is made or broken. The largest moment is 0.53 μB, on Mo.", "transition": "(0/-1)", "below_the_conduction_band_eV": {"HSE06": -0.29, "screened hybrid": -0.07}}]}, "formation_energy_eV_per_formula_unit": {"HSE06": -2.31, "r²SCAN+rVV10": -2.05, "rev-vdW-DF2": -1.85}}, "formation_energy_when_neutral_eV": {"from fcc Cu, H₂ gas and bcc Mo": {"HSE06": 4.88, "r²SCAN+rVV10": 4.6, "rev-vdW-DF2": 4.72}, "on the two limits": "They are lower bounds, since a guest's own compounds with the host's elements may form first, which can raise them by several eV.", "Mo-rich, with Cu from fcc Cu and H from H₂ gas": {"HSE06": 4.88, "r²SCAN+rVV10": 4.6, "rev-vdW-DF2": 4.72}, "Se-rich, with Cu from fcc Cu and H from H₂ gas": {"HSE06": 2.57, "r²SCAN+rVV10": 2.55, "rev-vdW-DF2": 2.87}}, "energy_to_part_it_into_its_two_neutral_defects_eV": {"HSE06": 2.03, "r²SCAN+rVV10": 2.0, "rev-vdW-DF2": 1.98}, "charge_with_the_Fermi_level_at_mid_gap": {"HSE06": "0", "screened hybrid": "0", "r²SCAN+rVV10": "0", "rev-vdW-DF2": "0"}, "charges_stable_within_the_gap": {"HSE06": [1, 0, -1], "screened hybrid": [1, 0, -1, -2]}, "charge_transition_levels": [{"transition": "(+1/0)", "from_the_vacuum_eV": {"HSE06": -5.46, "screened hybrid": -5.43, "r²SCAN+rVV10": -5.42, "rev-vdW-DF2": -5.3, "r²SCAN+rVV10 with spin–orbit coupling": -5.41}, "above_the_valence_band_eV": {"HSE06": 0.26, "screened hybrid": 0.55, "r²SCAN+rVV10": 0.16, "rev-vdW-DF2": 0.24, "r²SCAN+rVV10 with spin–orbit coupling": 0.07}, "below_the_conduction_band_eV": {"HSE06": 1.72, "screened hybrid": 1.88, "r²SCAN+rVV10": 1.41, "rev-vdW-DF2": 1.26, "r²SCAN+rVV10 with spin–orbit coupling": 1.39}}, {"transition": "(0/-1)", "caution": "Some of these results are doubtful; see the notes after them.", "from_the_vacuum_eV": {"HSE06": -4.43, "screened hybrid": -4.43, "r²SCAN+rVV10": -4.48, "rev-vdW-DF2": -4.67, "r²SCAN+rVV10 with spin–orbit coupling": -4.48}, "above_the_valence_band_eV": {"HSE06": 1.29, "screened hybrid": 1.56, "r²SCAN+rVV10": 1.1, "rev-vdW-DF2": 0.86, "r²SCAN+rVV10 with spin–orbit coupling": 1.0}, "below_the_conduction_band_eV": {"HSE06": 0.69, "screened hybrid": 0.88, "r²SCAN+rVV10": 0.47, "rev-vdW-DF2": 0.63, "r²SCAN+rVV10 with spin–orbit coupling": 0.46}, "notes_on_the_results": {"caution": ["At the charge -1, r²SCAN+rVV10 has another shape or spin than HSE06, and rev-vdW-DF2 starts from that."]}}, {"transition": "(-1/-2)", "caution": "Some of these results are doubtful; see the notes after them.", "from_the_vacuum_eV": {"HSE06": -3.68, "screened hybrid": -3.67, "r²SCAN+rVV10": -3.7, "rev-vdW-DF2": -3.68, "r²SCAN+rVV10 with spin–orbit coupling": -3.69}, "above_the_valence_band_eV": {"HSE06": 2.05, "screened hybrid": 2.31, "r²SCAN+rVV10": 1.88, "rev-vdW-DF2": 1.85, "r²SCAN+rVV10 with spin–orbit coupling": 1.79}, "below_the_conduction_band_eV": {"HSE06": -0.07, "screened hybrid": 0.12, "r²SCAN+rVV10": -0.31, "rev-vdW-DF2": -0.36, "r²SCAN+rVV10 with spin–orbit coupling": -0.33}, "notes_on_the_results": {"caution": ["In the screened hybrid the perfect sheet's own level for trapped electrons is deeper than this one or within 0.2 eV of it, so in this step the defect holds them little better, if at all. At the charge -1, r²SCAN+rVV10 has another shape or spin than HSE06, and rev-vdW-DF2 starts from that."]}}], "agreement_of_the_methods": "HSE06, r²SCAN+rVV10 and rev-vdW-DF2 agree on the sign of the formation energy from the elements, and span 0.28 eV, or 6% of the largest. HSE06, screened hybrid, r²SCAN+rVV10 and rev-vdW-DF2 agree on its charge at mid-gap. From the vacuum, the 4 functionals' (+1/0) levels span 0.16 eV, or 8% of HSE06's gap. From the vacuum, the 4 functionals' (0/-1) levels span 0.24 eV, or 12% of HSE06's gap. From the vacuum, the 4 functionals' (-1/-2) levels span 0.03 eV, or 2% of HSE06's gap.", "states": [{"charge": 1, "method": "HSE06", "net_spin_μB": 1, "structure": "One Cu lies 0.22 Å along the normal and 0.53 Å sideways from a site of Mo, with 5 Se at 2.42 (×2), 2.45 (×2) and 2.49 Å and 2 Mo at 2.92 Å. From it, that site's other neighbours are 1 Se at 3.25 Å. One H lies 1.23 Å beyond the sheet's outer plane of atoms, leaning from its nearest atom, with 1 Se at 1.48 Å. The Cu and the H are 4.71 Å apart.", "largest_moments_μB": ["Mo 0.50", "Mo 0.50", "Mo 0.37", "Mo 0.36", "Cu -0.22", "Se -0.16", "Se -0.16"], "Bader_charges_e": ["Cu +0.41", "H -0.07"], "one_electron_levels_in_the_gap_eV": {"HSE06": ["0.08: up, filled, 60% on Mo, 35% on Se, 5% on Cu", "0.93: up, empty, 53% on Mo, 39% on Se, 8% on Cu", "1.26: up, empty, 65% on Se, 24% on Cu, 11% on Mo", "1.69: up, empty, 74% on Mo, 25% on Se", "0.08: down, filled, 74% on Se, 13% on Cu, 13% on Mo", "1.00: down, empty, 54% on Mo, 39% on Se, 8% on Cu", "1.09: down, empty, 67% on Mo, 31% on Se", "1.22: down, empty, 67% on Mo, 29% on Se"], "r²SCAN+rVV10 with spin–orbit coupling": ["0.02: filled", "0.16: filled", "0.48: empty", "0.56: empty", "0.61 (×2): empty", "0.75: empty", "1.34 (×2): empty"]}, "charge_correction_eV": 0.72, "nearest_atoms": ["Cu 1.51 0.87 -0.21", "H -1.51 -0.87 2.96", "Se -0.65 -0.38 1.86", "Se -0.43 -0.25 -1.29", "Se 1.03 2.68 -1.74", "Se 2.84 -0.45 -1.74", "Se 2.70 -0.36 1.52", "Se 1.04 2.53 1.53", "Se -2.28 -3.25 1.75", "Se -3.95 -0.35 1.75", "Mo 2.68 3.55 -0.09", "Mo 4.41 0.54 -0.09", "Mo -0.63 -2.32 0.14", "Mo -2.32 0.61 0.14", "Mo -0.65 3.54 -0.01", "Mo 2.75 -2.33 -0.01", "Se 4.33 2.50 -1.71", "Se 4.30 2.48 1.55", "Se 1.11 -3.22 1.71", "Se -2.24 2.57 1.70"], "next_states_found": [{"higher_by_eV": {"HSE06": 0.07}, "net_spin_μB": 3, "structure": "One Cu lies 0.17 Å along the normal and 0.54 Å sideways from a site of Mo, with 5 Se at 2.35 (×4) and 2.64 Å and 4 Mo at 2.95 (×2) and 3.42 (×2) Å. From it, that site's other neighbours are 1 Se at 3.25 Å. One H lies 1.23 Å beyond the sheet's outer plane of atoms, leaning from its nearest atom, with 1 Se at 1.48 Å. The Cu and the H are 4.71 Å apart."}]}, {"charge": 0, "method": "HSE06", "net_spin_μB": 4, "structure": "One Cu lies 0.19 Å along the normal and 0.51 Å sideways from a site of Mo, with 5 Se at 2.41 (×2), 2.45 (×2) and 2.56 Å and 4 Mo at 2.94 (×2) and 3.41 (×2) Å. From it, that site's other neighbours are 1 Se at 3.21 Å. One H lies 1.21 Å beyond the sheet's outer plane of atoms, leaning from its nearest atom, with 1 Se at 1.48 Å. The Cu and the H are 4.68 Å apart.", "largest_moments_μB": ["Mo 0.54", "Mo 0.54", "Cu 0.43", "Mo 0.37", "Mo 0.37", "Mo 0.31", "Mo 0.31"], "Bader_charges_e": ["Cu +0.45", "H -0.09"], "one_electron_levels_in_the_gap_eV": {"HSE06": ["0.07: up, filled, 59% on Mo, 37% on Se", "0.15: up, filled, 63% on Mo, 32% on Se, 5% on Cu", "0.24: up, filled, 68% on Se, 21% on Mo, 11% on Cu", "0.39: up, filled, 52% on Mo, 41% on Se, 6% on Cu", "1.66: up, empty, 74% on Mo, 25% on Se", "1.98: up, empty, 56% on Mo, 42% on Se", "1.31: down, empty, 63% on Mo, 33% on Se", "1.36: down, empty, 55% on Mo, 38% on Se, 6% on Cu", "1.43: down, empty, 65% on Mo, 29% on Se, 6% on Cu", "1.66: down, empty, 63% on Se, 24% on Cu, 13% on Mo"], "r²SCAN+rVV10 with spin–orbit coupling": ["0.05: filled", "0.14: filled", "0.32: filled", "0.36: filled", "0.78: empty", "0.85: empty", "0.91: empty", "1.04: empty", "1.24: empty"]}, "nearest_atoms": ["Cu 1.51 0.87 -0.18", "H -1.51 -0.87 2.94", "Se -0.66 -0.38 1.83", "Se -0.48 -0.27 -1.30", "Se 1.06 2.66 -1.73", "Se 2.83 -0.42 -1.73", "Se 1.07 2.54 1.56", "Se 2.74 -0.34 1.56", "Se -2.28 -3.25 1.75", "Se -3.95 -0.35 1.75", "Mo 4.43 0.60 -0.07", "Mo 2.74 3.54 -0.07", "Mo -2.33 0.60 0.13", "Mo -0.65 -2.31 0.13", "Mo -0.59 3.55 -0.01", "Mo 2.78 -2.29 -0.01", "Se 4.37 2.52 -1.70", "Se 4.35 2.51 1.58", "Se -2.20 2.56 1.68", "Se 1.12 -3.18 1.68"], "next_states_found": [{"higher_by_eV": {"HSE06": 0.12}, "net_spin_μB": 2, "structure": "One Cu lies 0.21 Å along the normal and 0.54 Å sideways from a site of Mo, with 5 Se at 2.42 (×2), 2.43 (×2) and 2.57 Å and 4 Mo at 2.93 (×2) and 3.42 (×2) Å. From it, that site's other neighbours are 1 Se at 3.25 Å. One H lies 1.22 Å beyond the sheet's outer plane of atoms, leaning from its nearest atom, with 1 Se at 1.48 Å. The Cu and the H are 4.72 Å apart."}, {"higher_by_eV": {"HSE06": 0.17}, "net_spin_μB": 4, "structure": "One Cu lies 0.20 Å along the normal and 0.53 Å sideways from a site of Mo, with 5 Se at 2.41 (×2), 2.46 (×2) and 2.55 Å and 4 Mo at 2.93 (×2) and 3.41 (×2) Å. From it, that site's other neighbours are 1 Se at 3.56 Å. One H lies 1.70 Å along the normal and 0.81 Å sideways from a site of Mo, with 1 Se at 1.48 Å. The Cu and the H are 2.36 Å apart."}]}, {"charge": -1, "method": "HSE06", "net_spin_μB": 3, "structure": "One Cu lies 0.19 Å along the normal and 0.56 Å sideways from a site of Mo, with 5 Se at 2.42 (×2), 2.44 (×2) and 2.56 Å and 3 Mo at 2.89, 2.91 and 3.40 Å. From it, that site's other neighbours are 1 Se at 3.22 Å. One H lies 1.20 Å beyond the sheet's outer plane of atoms, leaning from its nearest atom, with 1 Se at 1.48 Å. The Cu and the H are 4.69 Å apart.", "largest_moments_μB": ["Mo 0.55", "Mo 0.48", "Mo 0.44", "Mo -0.42", "Cu 0.41", "Mo 0.37", "Se 0.22"], "Bader_charges_e": ["Cu +0.45", "H -0.11"], "one_electron_levels_in_the_gap_eV": {"HSE06": ["0.21: up, filled, 59% on Mo, 37% on Se", "0.35: up, filled, 58% on Se, 31% on Mo, 11% on Cu", "0.43: up, filled, 50% on Mo, 43% on Se, 7% on Cu", "0.61: up, filled, 54% on Mo, 41% on Se, 5% on Cu", "1.79: up, empty, 66% on Mo, 32% on Se", "0.61: down, filled, 61% on Mo, 35% on Se", "1.48: down, empty, 64% on Mo, 30% on Se, 6% on Cu", "1.55: down, empty, 56% on Mo, 38% on Se, 6% on Cu", "1.79: down, empty, 62% on Se, 25% on Cu, 13% on Mo"], "r²SCAN+rVV10 with spin–orbit coupling": ["0.38: filled", "0.43: filled", "0.47 (×2): filled", "0.54: filled", "0.87: empty", "0.98: empty", "1.14: empty"]}, "charge_correction_eV": 0.71, "nearest_atoms": ["Cu 1.50 0.91 -0.19", "H -1.50 -0.91 2.92", "Se -0.65 -0.42 1.81", "Se -0.47 -0.30 -1.30", "Se 2.77 -0.46 -1.71", "Se 1.03 2.68 -1.76", "Se 1.04 2.54 1.55", "Se 2.67 -0.37 1.53", "Se -2.29 -3.28 1.74", "Se -3.96 -0.38 1.75", "Mo 2.71 3.54 -0.08", "Mo 4.39 0.55 -0.07", "Mo -2.34 0.53 0.11", "Mo -0.63 -2.37 0.13", "Mo -0.60 3.57 -0.03", "Mo 2.73 -2.36 0.00", "Se 4.33 2.48 -1.70", "Se 4.31 2.47 1.57", "Se -2.19 2.51 1.65", "Se 1.10 -3.26 1.71"], "next_states_found": [{"higher_by_eV": {"HSE06": 0.01}, "net_spin_μB": 1, "structure": "One Cu lies 0.18 Å along the normal and 0.60 Å sideways from a site of Mo, with 5 Se at 2.40 (×2), 2.42 (×2) and 2.57 Å and 2 Mo at 2.88 Å. From it, that site's other neighbours are 1 Se at 3.24 Å. One H lies 1.20 Å beyond the sheet's outer plane of atoms, leaning from its nearest atom, with 1 Se at 1.48 Å. The Cu and the H are 4.71 Å apart. Its moments are opposed (a broken-symmetry state), so this isn't a true gap between multiplets."}, {"higher_by_eV": {"HSE06": 0.19}, "net_spin_μB": 1, "structure": "One Cu lies 0.18 Å along the normal and 0.62 Å sideways from a site of Mo, with 5 Se at 2.40 (×2), 2.44 (×2) and 2.57 Å and 2 Mo at 2.88 Å. From it, that site's other neighbours are 1 Se at 3.58 Å. One H lies 1.67 Å along the normal and 0.78 Å sideways from a site of Mo, with 1 Se at 1.48 Å. The Cu and the H are 2.35 Å apart. Its moments are opposed (a broken-symmetry state), so this isn't a true gap between multiplets."}]}, {"charge": -2, "method": "HSE06", "net_spin_μB": 2, "structure": "One Cu lies 0.19 Å along the normal and 0.59 Å sideways from a site of Mo, with 5 Se at 2.39 (×2), 2.42 (×2) and 2.55 Å and 2 Mo at 2.90 Å. From it, that site's other neighbours are 1 Se at 3.22 Å. One H lies 1.19 Å beyond the sheet's outer plane of atoms, leaning from its nearest atom, with 1 Se at 1.49 Å. The Cu and the H are 4.68 Å apart.", "largest_moments_μB": ["Mo 0.54", "Mo 0.54", "Mo -0.49", "Mo -0.48", "Cu 0.42", "Mo 0.22", "Mo 0.21"], "Bader_charges_e": ["Cu +0.46", "H -0.12"], "one_electron_levels_in_the_gap_eV": {"HSE06": ["0.45: up, filled, 62% on Se, 27% on Mo, 11% on Cu", "0.55: up, filled, 60% on Mo, 37% on Se", "0.68: up, filled, 47% on Mo, 47% on Se, 5% on Cu", "0.75: up, filled, 56% on Mo, 36% on Se, 8% on Cu", "0.48: down, filled, 65% on Mo, 33% on Se", "0.79: down, filled, 62% on Mo, 32% on Se, 6% on Cu", "1.62: down, empty, 49% on Mo, 42% on Se, 8% on Cu", "1.96: down, empty, 60% on Se, 26% on Cu, 14% on Mo"], "r²SCAN+rVV10 with spin–orbit coupling": ["0.51: filled", "0.59: filled", "0.64: filled", "0.70: filled", "0.75 (×2): filled", "1.16: empty", "1.33: empty"]}, "charge_correction_eV": 2.87, "nearest_atoms": ["Cu 1.52 0.88 -0.18", "H -1.52 -0.88 2.91", "Se -0.68 -0.39 1.79", "Se -0.47 -0.27 -1.27", "Se 0.99 2.63 -1.73", "Se 2.78 -0.46 -1.73", "Se 1.02 2.50 1.54", "Se 2.67 -0.37 1.54", "Se -2.34 -3.27 1.75", "Se -4.00 -0.39 1.75", "Mo 2.67 3.54 -0.07", "Mo 4.40 0.54 -0.07", "Mo -2.39 0.56 0.12", "Mo -0.71 -2.35 0.12", "Mo 2.73 -2.36 -0.01", "Mo -0.68 3.55 -0.01", "Se 4.30 2.48 -1.69", "Se 4.28 2.47 1.56", "Se -2.26 2.52 1.68", "Se 1.06 -3.22 1.68"], "next_states_found": [{"higher_by_eV": {"HSE06": 0.09}, "net_spin_μB": 0, "structure": "One Cu lies 0.20 Å along the normal and 0.61 Å sideways from a site of Mo, with 5 Se at 2.39 (×2), 2.42 (×2) and 2.57 Å and 2 Mo at 2.90 Å. From it, that site's other neighbours are 1 Se at 3.24 Å. One H lies 1.20 Å beyond the sheet's outer plane of atoms, leaning from its nearest atom, with 1 Se at 1.49 Å. The Cu and the H are 4.72 Å apart. Its moments are opposed (a broken-symmetry state), so this isn't a true gap between multiplets."}, {"higher_by_eV": {"HSE06": 0.15}, "net_spin_μB": 2, "structure": "One Cu lies 0.19 Å along the normal and 0.62 Å sideways from a site of Mo, with 5 Se at 2.39 (×2), 2.44 (×2) and 2.57 Å and 2 Mo at 2.88 Å. From it, that site's other neighbours are 1 Se at 3.57 Å. One H lies 1.63 Å along the normal and 0.75 Å sideways from a site of Mo, with 1 Se at 1.49 Å. The Cu and the H are 2.32 Å apart. Its moments are opposed (a broken-symmetry state), so this isn't a true gap between multiplets."}]}], "lowest_neutral_shapes_of_the_search": [{"method": "r²SCAN+rVV10, roughly, in the small cell", "above_the_lowest_eV": 0.0, "net_spin_μB": 4, "structure": "One Cu lies 0.22 Å along the normal and 0.51 Å sideways from a site of Mo, with 5 Se at 2.40 (×2), 2.45 (×2) and 2.52 Å and 4 Mo at 2.93 (×2) and 3.42 (×2) Å. From it, that site's other neighbours are 1 Se at 3.25 Å. One H lies 1.23 Å beyond the sheet's outer plane of atoms, leaning from its nearest atom, with 1 Se at 1.48 Å. The Cu and the H are 4.72 Å apart."}, {"method": "r²SCAN+rVV10, roughly, in the small cell", "above_the_lowest_eV": 0.16, "net_spin_μB": 4, "structure": "One Cu lies 0.22 Å along the normal and 0.54 Å sideways from a site of Mo, with 5 Se at 2.41 (×2), 2.46 (×2) and 2.52 Å and 4 Mo at 2.92 (×2) and 3.42 (×2) Å. From it, that site's other neighbours are 1 Se at 3.59 Å. One H lies 1.69 Å along the normal and 0.82 Å sideways from a site of Mo, with 1 Se at 1.48 Å. The Cu and the H are 2.38 Å apart."}, {"method": "r²SCAN+rVV10, roughly, in the small cell", "above_the_lowest_eV": 0.49, "net_spin_μB": 0, "structure": "One Cu lies 0.48 Å along the normal and 0.52 Å sideways from a site of Mo, with 4 Se at 2.34, 2.37 (×2) and 2.38 Å and 3 Mo at 2.91, 2.95 and 3.34 Å. From it, that site's other neighbours are 2 Se at 3.25 and 3.43 Å. One H lies 1.62 Å along the normal and 0.79 Å sideways from a site of Mo, with 1 Se at 1.57 Å. The Cu and the H are 2.52 Å apart."}], "run_times": ["r²SCAN+rVV10 single point in our DFT code (48 atoms): 16 s on 4 vCPUs (AMD EPYC).", "r²SCAN+rVV10 rough relaxations of the search, up to eight in turn, in our DFT code, 22 runs (49 atoms): 168 to 2,300 s each on 4 vCPUs (AMD EPYC 9755).", "relaxations with a learned potential, and not DFT (49 atoms): 3 s on one shared H100.", "r²SCAN+rVV10 single point in our DFT code, 7 runs (108 to 109 atoms): 47 to 372 s each on 16 vCPUs (AMD EPYC, AMD EPYC 9755).", "r²SCAN+rVV10 relaxation in our DFT code, 18 runs (109 atoms): 156 to 801 s each on 16 vCPUs (AMD EPYC 9755, Intel Xeon 6975P-C).", "HSE06 single point in our DFT code (108 atoms): 20 s on one H200.", "HSE06 relaxation in our DFT code, 22 runs (109 atoms): 16 to 49 s each on one H100.", "HSE06 search for a lower electronic state in our DFT code, 5 runs (109 atoms): 64 to 89 s each on one H100.", "r²SCAN+rVV10 search for a lower electronic state in our DFT code, 8 runs (109 atoms): 669 to 4,161 s each on 16 vCPUs (AMD EPYC 9755, Intel Xeon 6975P-C).", "screened hybrid single point in our DFT code (108 atoms): 43 s on one H200.", "screened hybrid single point with a search for a lower electronic state in our DFT code, 5 runs (109 atoms): 156 to 214 s each on one H100.", "rev-vdW-DF2 single point in our DFT code (108 atoms): 37 s on 16 vCPUs (AMD EPYC).", "rev-vdW-DF2 relaxation with a search for a lower electronic state in our DFT code, 5 runs (109 atoms): 324 to 746 s each on 16 vCPUs (AMD EPYC 9755, Intel Xeon 6975P-C).", "r²SCAN+rVV10 spin–orbit single point in our DFT code (108 atoms): 20 s on one H200.", "r²SCAN+rVV10 spin–orbit single point with a search for a lower electronic state in our DFT code, 5 runs (109 atoms): 68 to 147 s each on one H100."]}